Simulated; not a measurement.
{"formula": "SnP2O3Cl8", "space_group": "P-1", "property": "electric field gradients and quadrupole couplings", "method": {"name": "r²SCAN+rVV10", "program": "dft", "known_error": "In our tests on 74 crystals, 83 quadrupole couplings of various elements lay typically 10% from the measured ones, and within 25% four times in five, though small ones can be far off."}, "notes": ["The gradients are for atoms at rest. Vzz is the tensor's principal value of largest size. A coupling is the size of eQVzz/h, for the isotope's tabulated quadrupole moment Q (Stone, IAEA, INDC(NDS)-0833, 2021). A site's number counts its element's sites in the structure's order.", "Spin–orbit coupling is left out, which can move the gradients at and beside Sn. In our tests it moved some heavy elements' by next to nothing, and Bi's in Bi₂Se₃ by over half.", "The remaining notes are on the crystal's structure and ground state.", "In a crystal of molecules, the gap in r²SCAN+rVV10 was typically 35 to 45% narrower than by G₀W₀ in our tests."], "values": {"sites": {"Sn": {"Vzz_1e21_V_per_m2": 6.63, "asymmetry": 0.38}, "P1": {"Vzz_1e21_V_per_m2": -5.06, "asymmetry": 0.77}, "P2": {"Vzz_1e21_V_per_m2": -4.36, "asymmetry": 0.12}, "O1": {"Vzz_1e21_V_per_m2": 10.8, "asymmetry": 0.19, "isotope": "17O", "quadrupole_coupling_size_MHz": 6.68, "highest_NQR_line_MHz": 1.99}, "O2": {"Vzz_1e21_V_per_m2": 10.7, "asymmetry": 0.36, "isotope": "17O", "quadrupole_coupling_size_MHz": 6.62, "highest_NQR_line_MHz": 1.94}, "O3": {"Vzz_1e21_V_per_m2": 10.7, "asymmetry": 0.29, "isotope": "17O", "quadrupole_coupling_size_MHz": 6.64, "highest_NQR_line_MHz": 1.96}, "Cl1": {"Vzz_1e21_V_per_m2": 21.3, "asymmetry": 0.03, "Vzz_axis": "towards a neighbouring Sn", "isotope": "35Cl", "quadrupole_coupling_size_MHz": 42.1, "highest_NQR_line_MHz": 21.1}, "Cl2": {"Vzz_1e21_V_per_m2": 28.9, "asymmetry": 0.04, "Vzz_axis": "towards a neighbouring P", "isotope": "35Cl", "quadrupole_coupling_size_MHz": 57.1, "highest_NQR_line_MHz": 28.5}, "Cl3": {"Vzz_1e21_V_per_m2": 30.6, "asymmetry": 0.07, "Vzz_axis": "towards a neighbouring P", "isotope": "35Cl", "quadrupole_coupling_size_MHz": 60.5, "highest_NQR_line_MHz": 30.3}, "Cl4": {"Vzz_1e21_V_per_m2": 19.5, "asymmetry": 0.03, "Vzz_axis": "towards a neighbouring Sn", "isotope": "35Cl", "quadrupole_coupling_size_MHz": 38.6, "highest_NQR_line_MHz": 19.3}, "Cl5": {"Vzz_1e21_V_per_m2": 30.5, "asymmetry": 0.05, "Vzz_axis": "towards a neighbouring P", "isotope": "35Cl", "quadrupole_coupling_size_MHz": 60.2, "highest_NQR_line_MHz": 30.1}, "Cl6": {"Vzz_1e21_V_per_m2": 21.5, "asymmetry": 0.04, "Vzz_axis": "towards a neighbouring Sn", "isotope": "35Cl", "quadrupole_coupling_size_MHz": 42.6, "highest_NQR_line_MHz": 21.3}, "Cl7": {"Vzz_1e21_V_per_m2": 30.5, "asymmetry": 0.05, "Vzz_axis": "towards a neighbouring P", "isotope": "35Cl", "quadrupole_coupling_size_MHz": 60.2, "highest_NQR_line_MHz": 30.1}, "Cl8": {"Vzz_1e21_V_per_m2": 28.8, "asymmetry": 0.04, "Vzz_axis": "towards a neighbouring P", "isotope": "35Cl", "quadrupole_coupling_size_MHz": 57.0, "highest_NQR_line_MHz": 28.5}}}, "structure": {"cell": {"a": 8.445, "b": 8.792, "c": 10.476, "alpha": 69.9, "beta": 71.09, "gamma": 65.11}, "sites": [["Sn", "2i", 0.094, 0.2085, 0.2598], ["P", "2i", 0.2148, 0.7865, 0.4349], ["P", "2i", 0.2256, 0.8065, 0.8731], ["O", "2i", 0.0528, 0.8094, 0.8639], ["O", "2i", 0.1394, 0.8033, 0.5824], ["O", "2i", 0.1458, 0.9378, 0.3201], ["Cl", "2i", 0.0422, 0.4882, 0.7988], ["Cl", "2i", 0.1826, 0.5865, 0.4114], ["Cl", "2i", 0.2189, 0.7965, 0.0651], ["Cl", "2i", 0.2528, 0.1777, 0.4222], ["Cl", "2i", 0.2777, 0.0156, 0.7572], ["Cl", "2i", 0.3359, 0.1735, 0.0687], ["Cl", "2i", 0.4293, 0.6064, 0.8195], ["Cl", "2i", 0.4795, 0.7194, 0.4017]], "relaxed_in": "r²SCAN+rVV10", "starting_structure": "a measured one from the Crystallography Open Database"}, "ground_state": {"method": "r²SCAN+rVV10", "program": "dft", "energy_above_hull_meV_per_atom": 0, "magnetic_order": "none"}, "notes_on_the_results": {"notes": ["By Löwdin's projections, Cl3's p orbital along the axis of Vzz holds 1.38 electrons, and the two across it 1.90 each on average; Cl5's p orbital along the axis of Vzz holds 1.38 electrons, and the two across it 1.90 each on average; Cl7's p orbital along the axis of Vzz holds 1.39 electrons, and the two across it 1.90 each on average. These counts move charge from anions to cations, so they compare only between sites with like neighbours, and to about 0.03 electron. In our tests such counts followed large changes of a gradient, but not always those of about 10%."]}, "run_times": {"this_property": ["r²SCAN+rVV10 single point with electric field gradients (28 atoms, 60 k-points): 23 s on 16 vCPUs (AMD EPYC).", "r²SCAN+rVV10 single point (28 atoms, 60 k-points): 37 s on 16 vCPUs (AMD EPYC).", "Together these used 16 vCPU-minutes."]}}